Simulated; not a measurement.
{"formula": "BaMn2AsN2", "space_group": "P-1", "property": "plasma frequency and Fermi velocity", "method": {"name": "r²SCAN", "program": "The DFT code and BoltzTraP2 26.3.1", "known_error": "In our tests on 28 metals, its plasma frequencies missed the measured ones by 13% in the median and were mostly too high, most of all in the magnets Fe and FeSn, at 1.7 and 2.6 times the measured."}, "notes": ["BoltzTraP2 interpolated the bands from 5306 irreducible k-points. The sums over the Fermi surface are at 300 K, without spin–orbit coupling. The plasma frequency is Drude's, unscreened. All electrons are taken to have one mean free path λ, which isn't calculated. Correlations that make electrons heavier are left out.", "These are the figures of the magnetic order that is given, and can change much with that order.", "The remaining notes are on the crystal's structure and ground state.", "A non-collinear magnetic order, of which none was calculated, may be lower.", "r²SCAN can give a metal moments that are too large, or that the real one lacks, and can choose the wrong order."], "caution": "Some of these results are doubtful; see the notes after them.", "structure": {"cell": {"a": 5.216, "b": 6.658, "c": 7.314, "alpha": 108.97, "beta": 94.97, "gamma": 98.5}, "sites": [["Ba", "2i", 0.2477, 0.3077, 0.1604], ["Mn", "2i", 0.0655, 0.1369, 0.6766], ["Mn", "2i", 0.4336, 0.8686, 0.3103], ["As", "2i", 0.2318, 0.7971, 0.575], ["N", "2i", 0.1618, 0.8904, 0.1594], ["N", "2i", 0.3607, 0.3142, 0.7829]], "relaxed_in": "r²SCAN", "starting_structure": "a calculated one from the Alexandria database"}, "values": {"plasma_frequency_eV": 0.44, "rms_fermi_velocity_1e5_m_per_s": 1.54, "resistivity_times_mean_free_path_1e-16_ohm_m2": 427, "lowest_plasma_frequency_eV": 0.14, "highest_plasma_frequency_eV": 0.73, "resistivity_times_mean_free_path_along_best_axis_1e-16_ohm_m2": 168, "resistivity_times_mean_free_path_along_worst_axis_1e-16_ohm_m2": null}, "ground_state": {"method": "r²SCAN", "program": "dft", "energy_above_hull_meV_per_atom": 187, "magnetic_order": "antiferromagnetic"}, "notes_on_the_results": {"notes": ["The plasma frequency is 0.73 eV at 6° from the normal to the bc plane, 0.21 at 11° from b and 0.14 at 9° from c, with a root mean square of 0.44. On their own k-mesh, these sums have 0.062 states per eV and atom at the Fermi level.", "The resistivity times λ is 168 × 10⁻¹⁶ Ω m² at 6° from the normal to the bc plane, 1300 at 11° from b and 3200 at 10° from c, with a harmonic mean of 427. A product of over 999 isn't given as a value, since it is only rough, and the k-mesh's noise can make it far too low.", "A plasma frequency under 0.2 eV may be mostly the k-mesh's noise.", "In this method it has few carriers, whose number rests on a slight overlap of the bands, so these figures are only rough.", "The remaining notes are on the crystal's structure and ground state.", "The crystal's relaxation began in space group P2_1/m with 12 atoms in the primitive cell, and didn't keep that symmetry.", "The ground state's bands, in r²SCAN, touch or overlap only slightly, and that functional can close a real gap."]}, "run_times": {"this_property": ["r²SCAN single point with band energies, 23 runs (24 atoms, 210 k-points, spin-polarised): from 99 s (bands at 98 k-points) to 4.6 min (bands at 483 k-points) on 16 vCPUs (AMD EPYC), summing to 86 min.", "BoltzTraP2, band interpolation and Boltzmann transport, 4 runs (24 atoms, 10 bands): from 2 s (98 irreducible k-points) to 17 s (1,853 irreducible k-points) on 4 vCPUs (AMD EPYC), summing to 26 s.", "BoltzTraP2, band interpolation and Boltzmann transport (24 atoms, 10 bands, 5,306 irreducible k-points): 59 s on 32 vCPUs (Intel Xeon).", "Together these used 24 vCPU-hours."]}}